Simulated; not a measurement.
{"material": "amorphous SiO₂/largely crystalline HfO₂ with an oxide layer of 50% Ta and 50% Y", "family": "dipole layers between amorphous silica and largely crystalline hafnia", "design": {"dopant": "Y", "codopant": "Ta", "share": 50}, "added_cations_1e14_per_cm2": {"Ta": 3.63, "Y": 3.63}, "method": "Learned potentials made this structure. NEP89 quenched the two films, and PET-MAD relaxed them, and then, with every mass set to 25 u, melted the middle of the stack at 5000 K, held it at 3200 K for 4.5 ps, cooled it to 1400 K in 9 ps and then to 100 K, and relaxed it. r²SCAN at 500 eV (PAW, Γ point, dipole correction) then relaxed it for up to 12 steps, towards 0.12 eV/Å. Atoms tagged 0 stayed where the potentials put them, and those tagged 2 moved as one body. The undoped stacks' and crystalline oxides' values were calculated beforehand in the DFT code, with the same PAW files. A threshold shift is the vacuum step of a blank, which is the same stack with a layer of HfO₂, less this stack's.", "check_against_measurements": "This method missed its check: for six elements, differences between mean shifts were 0.32 V off, where 0.25 was allowed and predicting no change gives 0.44. That supports a large change's direction, and not its size. The other quantities are unchecked. Measured with Y alone, in other stacks: −0.14 V for 0.1 nm of its oxide, and −0.22 V for 0.7 nm (Zheng et al., IEEE Transactions on Electron Devices, 2022).", "limits": "There is no silicon channel, gate metal or fixed charge, and the layer was put at the interface by hand. The potentials have no explicit long-range electrostatics. PET-MAD's energies favour large dipoles more than r²SCAN's do, so it probably exaggerates differences between layers. The slab's free faces can set its gap. The melt's height is fixed by an assumed volume for each oxide, which the added thickness mostly repeats.", "note": "This is one small glass. Its step scatters from glass to glass by 0.6 to 1.2 V, depending on the layer, so only the mean of many is a prediction. A state's shares are as the DFT code divides it among the atoms, and another division would give other shares.", "zero_of_the_shifts": "The blank only adds HfO₂ to HfO₂, which should shift nothing, yet its vacuum step lies 0.26 ± 0.05 V from that of the stack with no layer, for an unknown cause. So the zero of these shifts is unsure by about that much, and those from the blank were mostly more negative than the measured ones. This layer's mean shift is negative from the blank and positive from the stack with no layer, so the calculation doesn't show which way it moves a threshold.", "threshold_shift_of_all_cells_V": {"mean": -0.255, "standard_error": 0.076, "cells": 125, "mean_from_the_stack_with_no_layer": 0.014}, "r2SCAN": {"vacuum_step_hafnia_less_silica_eV": -1.602, "slab_gap_eV": 3.94, "highest_filled_state_shares": {"Si": 0.0, "O": 0.96, "Hf": 0.02, "Ta": 0.02, "Y": 0.0}, "lowest_empty_state_shares": {"Si": 0.01, "O": 0.36, "Hf": 0.11, "Ta": 0.47, "Y": 0.05}, "threshold_shift_V": -0.239, "largest_force_left_eV_per_angstrom": 0.053, "dopants": {"Ta": {"effective_coordination_number": 4.44, "oxygen_bond_angstrom": 1.908, "share_of_its_oxygens_on_Si": 0.18, "share_of_its_oxygens_on_Hf": 0.47}, "Y": {"effective_coordination_number": 5.14, "oxygen_bond_angstrom": 2.256, "share_of_its_oxygens_on_Si": 0.48, "share_of_its_oxygens_on_Hf": 0.43}}, "Si_O_Si_bridges": 42, "oxygens_on_one_Si": 12, "O_O_bonds": 0}, "structure_from_the_learned_potentials": {"cell_angstrom": [10.5, 10.5, 30.0], "elements": "Si O O O O Si Si O O O Si O Si O O Si Si O Si Si O O O O O O O Si O O Si O O O O O O O Si O Si Si O O Si O Si O O O O Si O O O O Si O O O Si O O Si O O Si O O Si Si Si O O O O Hf O O Hf Hf O O O O O Hf O O O O O Hf O O O Hf O O O O O O Hf O O Hf Hf Hf O O O O O Hf O O Hf Hf Hf O O Hf O O Hf O O O O Hf Hf O O Hf O Hf O Hf Hf O Hf Hf O O O Ta O O O Ta O O O O Ta Y O Y O Ta O O O Y Y O O", "tags": "111110100100100011010101010011010011110010011010100100100001111001011011112111211211121112121122212211112122121221111112222221212122112222122222111111111111111111111111", "positions_angstrom": [[7.931, 3.882, 15.616], [5.792, 10.052, 12.558], [9.663, 5.573, 10.853], [4.087, 5.177, 16.662], [4.112, 1.19, 17.423], [1.683, 9.349, 6.147], [9.204, 6.766, 9.834], [3.358, 4.165, 8.743], [4.925, 0.256, 5.905], [8.416, 7.953, 10.469], [9.61, 0.079, 6.332], [5.833, 0.377, 8.372], [3.433, 1.842, 11.782], [0.012, 7.313, 9.024], [5.95, 8.423, 5.576], [5.747, 9.278, 8.642], [8.236, 1.759, 10.239], [2.468, 2.728, 12.682], [7.364, 8.308, 6.42], [6.182, 1.061, 12.207], [2.105, 6.207, 7.991], [0.597, 4.387, 12.852], [8.967, 1.576, 6.154], [9.781, 1.449, 13.078], [4.511, 8.769, 7.696], [5.345, 8.709, 10.103], [7.072, 8.589, 8.003], [4.584, 9.181, 6.102], [9.331, 0.607, 10.656], [3.086, 0.243, 12.047], [1.116, 0.447, 8.452], [4.924, 2.062, 12.308], [8.209, 4.13, 6.844], [3.106, 8.949, 5.424], [4.82, 7.543, 12.242], [1.197, 2.856, 15.066], [6.798, 1.114, 10.687], [8.428, 3.697, 14.052], [8.014, 2.541, 7.076], [8.266, 6.064, 8.744], [3.335, 5.887, 15.383], [0.682, 6.831, 7.619], [0.907, 7.991, 6.541], [8.768, 9.393, 12.706], [4.149, 7.72, 10.802], [1.533, 2.036, 8.437], [9.724, 0.066, 12.178], [8.243, 2.182, 8.648], [1.713, 5.325, 10.611], [2.145, 10.183, 7.459], [6.48, 2.259, 6.668], [1.954, 9.834, 11.288], [10.131, 0.107, 7.889], [10.202, 5.732, 6.963], [7.253, 1.603, 13.26], [7.892, 6.78, 6.25], [8.597, 5.654, 7.194], [3.987, 2.076, 7.478], [8.492, 9.428, 6.012], [4.406, 7.043, 14.948], [1.74, 3.674, 13.791], [3.912, 6.439, 9.866], [8.482, 2.959, 11.354], [5.31, 1.259, 7.109], [0.48, 10.253, 5.453], [3.412, 2.049, 10.181], [3.064, 2.584, 8.676], [1.438, 10.423, 9.911], [2.703, 8.435, 11.03], [2.675, 5.5, 9.31], [0.521, 5.555, 11.726], [8.55, 2.527, 12.953], [2.093, 10.118, 17.703], [5.645, 3.123, 18.976], [2.029, 9.458, 22.762], [9.093, 10.218, 18.855], [7.221, 9.38, 19.254], [0.844, 1.5, 18.801], [9.028, 9.458, 22.76], [3.908, 10.029, 18.741], [1.86, 7.072, 20.496], [3.779, 9.132, 24.575], [7.275, 5.28, 16.045], [2.309, 9.279, 14.874], [0.319, 0.294, 20.933], [2.025, 1.486, 22.56], [0.35, 2.478, 16.868], [0.354, 5.711, 20.991], [3.747, 6.056, 20.737], [5.528, 4.206, 22.761], [7.298, 0.308, 20.851], [9.029, 4.21, 22.764], [5.644, 6.813, 20.428], [9.389, 3.784, 16.421], [3.778, 1.439, 24.515], [0.277, 6.691, 24.525], [3.78, 0.071, 23.044], [7.505, 7.938, 20.563], [7.278, 6.69, 24.52], [2.029, 4.21, 22.759], [2.423, 8.937, 19.884], [1.517, 4.02, 17.587], [3.851, 0.702, 20.536], [5.729, 1.698, 20.361], [0.281, 3.88, 24.574], [7.642, 8.283, 17.568], [5.528, 7.986, 24.151], [0.277, 0.073, 23.045], [7.37, 4.131, 19.216], [7.277, 3.88, 24.576], [0.052, 2.973, 20.925], [0.277, 9.134, 24.574], [9.026, 1.486, 22.564], [3.042, 3.425, 19.956], [3.188, 4.707, 18.486], [5.806, 5.787, 18.727], [10.163, 0.634, 16.486], [9.13, 1.698, 20.346], [9.121, 6.642, 20.453], [9.028, 7.986, 24.151], [9.029, 6.737, 22.566], [3.78, 6.69, 24.523], [5.528, 2.734, 24.15], [5.526, 1.485, 22.564], [0.278, 1.44, 24.517], [1.72, 2.118, 20.538], [7.276, 9.131, 24.575], [5.188, 0.17, 15.182], [5.526, 6.733, 22.567], [1.984, 6.279, 18.68], [9.028, 2.735, 24.15], [2.027, 7.987, 24.154], [8.72, 2.711, 18.679], [7.273, 5.457, 20.897], [0.279, 5.325, 23.051], [5.529, 9.456, 22.758], [3.779, 5.324, 23.049], [7.279, 1.439, 24.521], [0.637, 9.813, 19.138], [7.279, 5.322, 23.049], [2.027, 6.737, 22.57], [2.028, 2.735, 24.146], [7.28, 0.073, 23.047], [3.778, 3.881, 24.574], [7.455, 0.172, 16.607], [8.918, 5.626, 18.752], [9.028, 9.669, 16.731], [2.005, 6.658, 16.017], [5.25, 8.575, 19.533], [7.411, 2.847, 20.815], [9.524, 7.487, 13.808], [10.498, 8.062, 20.069], [9.286, 8.918, 15.085], [9.915, 6.363, 15.183], [0.248, 8.439, 17.347], [2.169, 8.575, 16.528], [0.042, 5.822, 17.174], [5.944, 0.401, 18.677], [5.956, 6.745, 16.754], [6.772, 2.752, 16.024], [5.801, 1.17, 16.575], [0.439, 6.96, 12.569], [2.805, 4.837, 14.272], [7.876, 6.912, 13.342], [6.997, 8.307, 11.908], [4.26, 9.126, 13.88], [0.683, 9.846, 12.252], [3.949, 8.487, 17.202]]}, "structure_after_r2SCAN": {"cell_angstrom": [10.5, 10.5, 30.0], "elements": "Si O O O O Si Si O O O Si O Si O O Si Si O Si Si O O O O O O O Si O O Si O O O O O O O Si O Si Si O O Si O Si O O O O Si O O O O Si O O O Si O O Si O O Si O O Si Si Si O O O O Hf O O Hf Hf O O O O O Hf O O O O O Hf O O O Hf O O O O O O Hf O O Hf Hf Hf O O O O O Hf O O Hf Hf Hf O O Hf O O Hf O O O O Hf Hf O O Hf O Hf O Hf Hf O Hf Hf O O O Ta O O O Ta O O O O Ta Y O Y O Ta O O O Y Y O O", "tags": "111110100100100011010101010011010011110010011010100100100001111001011011112111211211121112121122212211112122121221111112222221212122112222122222111111111111111111111111", "positions_angstrom": [[8.055, 4.095, 15.475], [5.876, 10.136, 12.576], [9.674, 5.586, 10.88], [4.358, 5.225, 16.619], [4.473, 1.299, 17.471], [1.683, 9.349, 6.147], [9.214, 6.757, 9.836], [3.358, 4.165, 8.743], [4.925, 0.256, 5.905], [8.446, 7.957, 10.477], [9.61, 0.079, 6.332], [5.833, 0.377, 8.372], [3.457, 1.878, 11.788], [0.012, 7.313, 9.024], [5.95, 8.423, 5.576], [5.747, 9.278, 8.642], [8.282, 1.803, 10.225], [2.498, 2.754, 12.711], [7.364, 8.308, 6.42], [6.241, 1.147, 12.207], [2.105, 6.207, 7.991], [0.726, 4.539, 12.901], [8.967, 1.576, 6.154], [9.839, 1.563, 13.04], [4.511, 8.769, 7.696], [5.352, 8.722, 10.105], [7.072, 8.589, 8.003], [4.584, 9.181, 6.102], [9.417, 0.69, 10.624], [3.128, 0.279, 12.031], [1.116, 0.447, 8.452], [4.957, 2.113, 12.294], [8.209, 4.13, 6.844], [3.106, 8.949, 5.424], [4.857, 7.603, 12.251], [1.255, 3.068, 15.125], [6.859, 1.149, 10.692], [8.54, 3.872, 13.92], [8.014, 2.541, 7.076], [8.266, 6.064, 8.744], [3.609, 5.919, 15.318], [0.682, 6.831, 7.619], [0.907, 7.991, 6.541], [8.78, 9.536, 12.652], [4.159, 7.737, 10.818], [1.533, 2.036, 8.437], [9.784, 0.18, 12.153], [8.243, 2.182, 8.648], [1.705, 5.319, 10.585], [2.145, 10.183, 7.459], [6.48, 2.259, 6.668], [1.99, 9.864, 11.294], [10.131, 0.107, 7.889], [10.202, 5.732, 6.963], [7.306, 1.746, 13.236], [7.892, 6.78, 6.25], [8.597, 5.654, 7.194], [3.987, 2.076, 7.478], [8.492, 9.428, 6.012], [4.674, 7.081, 14.909], [1.85, 3.77, 13.816], [3.91, 6.442, 9.895], [8.529, 3.034, 11.291], [5.31, 1.259, 7.109], [0.48, 10.253, 5.453], [3.419, 2.074, 10.186], [3.064, 2.584, 8.676], [1.454, 10.425, 9.911], [2.718, 8.46, 11.02], [2.675, 5.5, 9.31], [0.561, 5.624, 11.716], [8.612, 2.644, 12.893], [2.493, 10.172, 17.674], [6.295, 3.081, 18.764], [2.531, 9.595, 22.715], [9.508, 10.334, 18.821], [7.67, 9.473, 19.234], [1.236, 1.596, 18.824], [9.529, 9.595, 22.714], [4.321, 10.073, 18.696], [2.344, 7.202, 20.459], [4.281, 9.269, 24.528], [7.423, 5.514, 15.841], [2.549, 9.34, 14.872], [0.794, 0.384, 20.9], [2.526, 1.622, 22.514], [0.389, 2.644, 16.985], [0.849, 5.824, 20.941], [4.222, 6.191, 20.72], [6.03, 4.343, 22.714], [7.741, 0.404, 20.802], [9.531, 4.347, 22.717], [6.125, 6.866, 20.358], [9.454, 3.992, 16.345], [4.279, 1.576, 24.468], [0.779, 6.828, 24.478], [4.281, 0.208, 22.997], [7.973, 8.017, 20.503], [7.78, 6.827, 24.473], [2.531, 4.347, 22.712], [2.865, 9.075, 19.872], [1.631, 4.168, 17.575], [4.334, 0.818, 20.494], [6.239, 1.779, 20.266], [0.782, 4.017, 24.527], [8.014, 8.509, 17.446], [6.03, 8.123, 24.104], [0.779, 0.21, 22.998], [7.89, 4.247, 19.118], [7.778, 4.017, 24.529], [0.623, 3.071, 20.926], [0.779, 9.27, 24.527], [9.528, 1.623, 22.517], [3.522, 3.527, 19.811], [3.333, 4.774, 18.317], [6.374, 5.85, 18.667], [10.669, 0.714, 16.555], [9.719, 1.828, 20.314], [9.612, 6.746, 20.422], [9.529, 8.123, 24.104], [9.531, 6.874, 22.52], [4.281, 6.827, 24.476], [6.029, 2.871, 24.103], [6.027, 1.622, 22.517], [0.779, 1.577, 24.47], [2.275, 2.181, 20.476], [7.778, 9.268, 24.528], [5.581, 0.153, 15.312], [6.028, 6.87, 22.52], [2.387, 6.461, 18.621], [9.53, 2.872, 24.103], [2.529, 8.124, 24.107], [9.393, 2.858, 18.579], [7.771, 5.53, 20.847], [0.78, 5.462, 23.004], [6.031, 9.593, 22.711], [4.281, 5.46, 23.002], [7.78, 1.576, 24.474], [1.032, 9.912, 19.078], [7.78, 5.459, 23.002], [2.528, 6.874, 22.523], [2.53, 2.872, 24.099], [7.781, 0.21, 23.0], [4.28, 4.018, 24.527], [7.946, 0.534, 16.563], [9.364, 5.772, 18.699], [9.386, 9.855, 16.649], [2.291, 6.7, 15.964], [5.705, 8.6, 19.427], [7.956, 2.94, 20.677], [9.665, 7.733, 13.693], [10.952, 8.179, 20.043], [9.671, 9.2, 14.966], [10.113, 6.62, 15.066], [0.586, 8.511, 17.292], [2.468, 8.617, 16.518], [0.261, 5.999, 16.991], [6.36, 0.435, 18.603], [6.213, 6.927, 16.748], [6.92, 2.953, 15.887], [6.156, 1.325, 16.595], [0.511, 7.091, 12.437], [3.038, 4.86, 14.239], [7.98, 7.136, 13.402], [7.029, 8.361, 11.888], [4.5, 9.178, 13.964], [0.717, 9.905, 12.271], [4.288, 8.519, 17.155]]}, "run_times": ["melt and quench of 2 cells with the learned potential PET-MAD, 64 runs (168 atoms): 2,266 to 6,217 s each on 4 vCPUs (AMD EPYC, Intel Xeon).", "r²SCAN relaxation, 128 runs (168 atoms): 132 to 744 s each on 16 vCPUs (AMD EPYC, Intel Xeon).", "HSE06 single point, 4 runs (168 atoms): 416 to 631 s each on 16 vCPUs (AMD EPYC)."]}